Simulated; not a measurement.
{"formula": "La2Ru2I", "space_group": "P6_3/mmc", "property": "plasma frequency and Fermi velocity", "method": {"name": "r²SCAN+rVV10", "program": "The DFT code and BoltzTraP2 26.3.1", "known_error": "In our tests on 28 metals, its plasma frequencies missed the measured ones by 13% in the median and were mostly too high, most of all in the magnets Fe and FeSn, at 1.7 and 2.6 times the measured."}, "notes": ["BoltzTraP2 interpolated the bands from 192 irreducible k-points. The sums over the Fermi surface are at 300 K, without spin–orbit coupling. The plasma frequency is Drude's, unscreened. All electrons are taken to have one mean free path λ, which isn't calculated. Correlations that make electrons heavier are left out.", "These are the figures of the magnetic order that is given, and can change much with that order.", "The remaining notes are on the crystal's structure and ground state.", "The magnetic orders were compared without spin–orbit coupling, which is strong on Ru, and can change which is lowest.", "r²SCAN+rVV10 can give a metal moments that are too large, or that the real one lacks, and can choose the wrong order."], "caution": "The crystal's structure or ground state is in some doubt; see the notes after the results.", "values": {"plasma_frequency_eV": 1.85, "rms_fermi_velocity_1e5_m_per_s": 3.55, "resistivity_times_mean_free_path_1e-16_ohm_m2": 57.2, "lowest_plasma_frequency_eV": 0.54, "highest_plasma_frequency_eV": 2.23, "resistivity_times_mean_free_path_along_best_axis_1e-16_ohm_m2": 39.9, "resistivity_times_mean_free_path_along_worst_axis_1e-16_ohm_m2": 428, "spin_polarisation_of_current_percent": -22}, "structure": {"cell": {"a": 4.315, "c": 17.721}, "sites": [["La", "4e", 0, 0, 0.1063], ["Ru", "4f", "1/3", "2/3", 0.5059], ["I", "2c", "1/3", "2/3", 0.25]], "relaxed_in": "r²SCAN+rVV10", "starting_structure": "a calculated one from the Materials Project"}, "ground_state": {"method": "r²SCAN+rVV10", "program": "dft", "energy_above_hull_meV_per_atom": 1, "magnetic_order": "ferromagnetic", "kind_of_order_is_decided_in_this_method": false}, "notes_on_the_results": {"notes": ["The plasma frequency is 2.23 eV in the ab plane and 0.54 along c, with a root mean square of 1.85.", "The resistivity times λ is 39.9 × 10⁻¹⁶ Ω m² in the ab plane and 428 along c, with a harmonic mean of 57.2.", "The mean plasma frequency is 1.16 eV for the majority spin and 1.44 eV for the minority spin, which add in squares. In these sums the two spins have 0.16 and 0.13 states per eV and atom, with root-mean-square velocities of 2.99 and 4.15 × 10⁵ m/s. With one relaxation time, the current's spin polarisation is 22%, in favour of the minority spin.", "The remaining notes are on the crystal's structure and ground state.", "The magnetic order is undecided, since the lowest states are too close to rank with confidence."]}, "run_times": {"this_property": ["r²SCAN+rVV10 single point with band energies, 5 runs (10 atoms, 432 k-points, spin-polarised): from 35 s (bands at 32 k-points) to 92 s (bands at 320 k-points) on 16 vCPUs (Intel Xeon), summing to 4.2 min.", "BoltzTraP2, band interpolation and Boltzmann transport, 3 runs (10 atoms, 14 bands): from 3 s (32 irreducible k-points) to 3 s (192 irreducible k-points) on 4 vCPUs (AMD EPYC), summing to 9 s.", "Together these used 68 vCPU-minutes."]}}